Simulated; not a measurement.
{"formula": "RbLiSrCl4", "space_group": "P2_1/m", "property": "electric field gradients and quadrupole couplings", "method": {"name": "r²SCAN+rVV10", "program": "dft", "known_error": "In our tests on 74 crystals, 83 quadrupole couplings of various elements lay typically 10% from the measured ones, and within 25% four times in five, though small ones can be far off."}, "notes": ["The gradients are for atoms at rest. Vzz is the tensor's principal value of largest size. A coupling is the size of eQVzz/h, for the isotope's tabulated quadrupole moment Q (Stone, IAEA, INDC(NDS)-0833, 2021). A site's number counts its element's sites in the structure's order.", "The remaining notes are on the crystal's structure and ground state.", "The gap of a halide in r²SCAN+rVV10 is typically 25 to 35% too narrow, by our tests."], "values": {"sites": {"Rb": {"Vzz_1e21_V_per_m2": -2.38, "asymmetry": 0.21, "isotope": "87Rb", "quadrupole_coupling_size_MHz": 7.68, "highest_NQR_line_MHz": 3.87}, "Li": {"Vzz_1e21_V_per_m2": -0.041, "asymmetry": 0.04, "isotope": "7Li", "quadrupole_coupling_size_MHz": 0.04, "highest_NQR_line_MHz": 0.02}, "Sr": {"Vzz_1e21_V_per_m2": 4.53, "asymmetry": 0.62, "isotope": "87Sr", "quadrupole_coupling_size_MHz": 33.4, "highest_NQR_line_MHz": 5.39}, "Cl1": {"Vzz_1e21_V_per_m2": -1.3, "asymmetry": 0.32, "Vzz_axis": "along b", "isotope": "35Cl", "quadrupole_coupling_size_MHz": 2.57, "highest_NQR_line_MHz": 1.31}, "Cl2": {"Vzz_1e21_V_per_m2": -0.33, "asymmetry": 0.03, "Vzz_axis": "at 61° to its shortest bond (to Li)", "isotope": "35Cl", "quadrupole_coupling_size_MHz": 0.649, "highest_NQR_line_MHz": 0.324}, "Cl3": {"Vzz_1e21_V_per_m2": -2.6, "asymmetry": 0.27, "Vzz_axis": "at 19° to its shortest bond (to Li)", "isotope": "35Cl", "quadrupole_coupling_size_MHz": 5.13, "highest_NQR_line_MHz": 2.59}}}, "structure": {"cell": {"a": 6.722, "b": 6.769, "c": 8.836, "beta": 109.27}, "sites": [["Rb", "2e", 0.2391, 0.25, 0.4376], ["Li", "2e", 0.7203, 0.25, 0.8106], ["Sr", "2e", 0.271, 0.25, 0.9459], ["Cl", "2e", 0.9184, 0.25, 0.646], ["Cl", "2e", 0.9277, 0.25, 0.0756], ["Cl", "4f", 0.4855, -0.0046, 0.7784]], "relaxed_in": "r²SCAN+rVV10", "starting_structure": "a calculated one from the Alexandria database"}, "ground_state": {"method": "r²SCAN+rVV10", "program": "dft", "energy_above_hull_meV_per_atom": 38, "magnetic_order": "none"}, "notes_on_the_results": {"notes": ["By Löwdin's projections, Cl1's p orbital along the axis of Vzz holds 1.92 electrons, and the two across it 1.89 each on average; Cl2's p orbital along the axis of Vzz holds 1.87 electrons, and the two across it 1.88 each on average; Cl3's p orbital along the axis of Vzz holds 1.89 electrons, and the two across it 1.86 each on average. These counts move charge from anions to cations, so they compare only between sites with like neighbours, and to about 0.03 electron. In our tests an imbalance of under 0.2 electron followed the gradient poorly."]}, "run_times": {"this_property": ["r²SCAN+rVV10 single point with electric field gradients (14 atoms, 96 k-points): 8 s on 16 vCPUs (Intel Xeon).", "r²SCAN+rVV10 single point (14 atoms, 96 k-points): 16 s on 16 vCPUs (Intel Xeon).", "Together these used 6.4 vCPU-minutes."]}}